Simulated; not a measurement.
{"formula": "Mg2ZnTe3", "space_group": "Cc", "property": "point defect", "of": {"defect": "Li on Zn's site"}, "method": {"name": "DD-RSH-CAM supercell at one k-point, with the atoms held where r²SCAN+rVV10 left them after a search in PBEsol, and corrected for its size", "program": "VASP 6.6.1, with our DFT code for the band gap and the permittivities, and pydefect 0.10.1 for the correction", "known_error": "Four deep acceptors' levels were 0.4 to 1.2 eV deeper than measured."}, "notes": ["Charges from +1 to −1 were calculated, in a supercell of 48 atoms whose images lie 11.8 Å apart. There, at one mean-value k-point, away from Γ, VASP relaxed ten defect structures with PBEsol, and then, with r²SCAN+rVV10, the best at each charge that the defect held. A relaxation stops, often at its first step in the second functional, once it is predicted to gain under 4 meV more in the first or 8 meV in the second, and that gain is counted. One that runs out of steps may have up to 50 meV left. The size correction (after Kumagai and Oba) uses a static permittivity of 8.2.", "The remaining notes are on the crystal's structure and ground state.", "The gap in r²SCAN+rVV10 is typically 20 to 30% too narrow, by our tests.", "With spin–orbit coupling a gap in r²SCAN+rVV10 is usually too narrow, so it needn't be nearer the real one than the gap without."], "caution": "Some of these results are doubtful; see the notes after them.", "values": {"stable_charges": null, "transition_levels": null}, "structure": {"cell": {"a": 7.737, "b": 13.444, "c": 7.714, "beta": 109.17}, "sites": [["Mg", "4a", 0, 0.0841, 0], ["Mg", "4a", 0.0006, 0.253, 0.5006], ["Zn", "4a", 0.0012, 0.4199, 0.0014], ["Te", "4a", 0.3633, 0.4159, 0.1189], ["Te", "4a", 0.3799, 0.2421, 0.6199], ["Te", "4a", 0.3824, 0.077, 0.1364]], "relaxed_in": "r²SCAN+rVV10", "starting_structure": "a calculated one from the Alexandria database"}, "ground_state": {"method": "r²SCAN+rVV10", "program": "our DFT code", "energy_above_hull_meV_per_atom": 14, "magnetic_order": "none"}, "notes_on_the_results": {"notes": ["VASP then ran DD-RSH-CAM on two of the defect's structures and on the perfect cell, with the atoms held. Those are the states that were stable in r²SCAN or might become so, and the hybrid hasn't tested any other charge. The valence-band top is the perfect cell's highest level, moved by r²SCAN's step from its k-point to the true top, and the gap of 3.5 eV is DD-RSH-CAM's by our DFT code. These values leave out spin–orbit coupling, which narrows the ground state's gap by 0.25 eV. DD-RSH-CAM's share of exact exchange falls from 100% at short range to 17% at long range, which is the inverse of the crystal's electronic permittivity, and is half way between at 0.4 Å.", "Its levels in DD-RSH-CAM aren't settled, since at a charge of 0 a carrier has a wide orbital, which in so small a cell gains up to 0.3 eV too much by exchange with itself.", "Counting from the valence-band top, the study from r²SCAN+rVV10's energies, in HSE06's gap of 2.9 eV, has (0/−1) at 0.46 eV. That puts (0/−1) 2.47 eV below HSE06's conduction-band bottom. That study's energy at a charge of 0 isn't plain r²SCAN's, whose self-interaction tends to spread a carrier. The trapped hole's energy is taken from its orbital, as calculated in the same structure without that carrier.", "These further numbers aren't settled. By DD-RSH-CAM's own states, at 0 and −1, (0/−1) lies 0.41 eV above the valence-band top. The energy of so spread a hole depends on the cell. At its one k-point, the perfect crystal's highest filled level lies 0.07 eV below the valence-band top, and the hole gains up to 0.27 eV by exchange with itself."]}, "run_times": {"this_property": ["Our DFT code, r²SCAN DFPT permittivity and Born charges with their ground state (12 atoms, 36 k-points, further k-points of its own for the field's response): 7.0 min on 4 vCPUs (Intel Xeon Platinum 8259CL).", "Our DFT code, RPA@r²SCAN dielectric matrix at one q-point with its ground state (12 atoms, 1 k-point, 1,581 empty bands, 150 eV screening cutoff): 90 s on 16 vCPUs (Intel Xeon).", "Our DFT code, DD-RSH-CAM single point (12 atoms, 3×3×3 k-mesh): 69 s on 16 vCPUs (AMD EPYC).", "Our DFT code, DD-RSH-CAM's screened stand-in single point with band energies (12 atoms, 3×3×3 k-mesh, bands at 3 k-points): 2.5 min on 16 vCPUs (Intel Xeon 6975P-C).", "Our DFT code, r²SCAN single point, 2 runs (12 atoms): 28 s (3×3×3 k-mesh) and 40 s (5×5×5 k-mesh) on 4 vCPUs.", "Our DFT code, r²SCAN single point with band energies, 3 runs (12 atoms): from 17 s (4×4×4 k-mesh, bands at 4 k-points) to 2.6 min (3×3×3 k-mesh, bands at 80 k-points) on 4 vCPUs, summing to 3.2 min.", "Our DFT code, HSE06 single point with band energies (12 atoms, 3×3×3 k-mesh, bands at 3 k-points): 75 s on 16 vCPUs (AMD EPYC).", "Our DFT code, r²SCAN DFPT Γ-point phonons, permittivity and Born charges with their ground state (12 atoms, 36 k-points, further k-points of its own for the field's response): 8.8 min on 4 vCPUs (Intel Xeon Platinum 8259CL).", "pydefect, finite-size charge corrections, 17 runs: 2 to 4 s each on 4 vCPUs (AMD EPYC), summing to 50 s.", "Its runs, timed or not, include those on the perfect crystal, and the semilocal search for the defect's structures."]}}